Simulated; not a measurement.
{"material": "amorphous Ge₅₀Ta₅₀ oxide", "nominal_atomic_percent": {"Ge": 15.38, "O": 69.23, "Ta": 15.38}, "how_its_cells_were_made": "The learned potential PET-MAD-S 1.6 cooled 6 melts of about 104 atoms (starting temperature 3900 to 4300 K) at 85 to 94 K/ps, with its pressure corrected to DFT's, to 45% of their starting temperature, and then to 300 K in a few ps. VASP, in r²SCAN+rVV10 without spin, then relaxed each glass's atoms and volume at 0 K. Springs kept the hot anions from pairing. So fast a quench leaves more disorder than a real glass has, and the composition may really crystallise or unmix.", "cell": "Number 2 of 6. One cell's values scatter about the glass's.", "atoms_in_the_cell": {"Ge": 16, "O": 72, "Ta": 16}, "structure": {"method": "A learned potential's quench, last relaxed in r²SCAN+rVV10 by our DFT code.", "cubic_cell_side_angstrom": 11.283, "positions_angstrom": {"Ge": [[5.54, 1.17, 8.92], [6.14, 10.38, 1.55], [10.86, 6.85, 6.1], [5.49, 1.34, 5.12], [8.42, 10.9, 5.25], [10.08, 1.69, 3.67], [11.08, 4.97, 10.87], [5.2, 5.32, 9.97], [10.06, 7.45, 9.17], [3.95, 8.57, 0.56], [1.64, 10.37, 1.49], [1.42, 9.13, 10.1], [7.48, 3.57, 8.66], [2.49, 3.98, 9.91], [4.61, 6.28, 2.67], [6.77, 1.91, 0.47]], "O": [[4.64, 6.73, 9.11], [10.23, 8.43, 2.98], [9.55, 6.28, 5.05], [10.51, 3.98, 6.5], [1.2, 7.07, 3.24], [9.51, 0.04, 3.87], [6.58, 5.65, 10.94], [8.06, 5.17, 2.55], [8.74, 0.12, 9.16], [5.54, 4.92, 3.1], [10.88, 0.72, 11.03], [8.06, 3.48, 10.34], [8.6, 7.04, 0.91], [2.99, 9.31, 1.83], [2.08, 0.7, 1.04], [0.4, 8.13, 9.1], [9.93, 4.58, 0.93], [8.66, 2.69, 3.62], [0.96, 5.83, 6.08], [4.09, 0.31, 5.23], [3.09, 4.05, 8.25], [9.82, 5.94, 10.01], [9.23, 2.74, 8.35], [4.62, 7.41, 3.98], [9.25, 0.94, 6.24], [7.05, 7.4, 3.11], [6.81, 7.25, 5.97], [2.39, 9.17, 4.8], [6.86, 2.0, 8.11], [9.76, 6.98, 7.47], [7.78, 9.76, 1.4], [8.92, 8.69, 9.53], [8.44, 9.87, 6.77], [5.79, 2.32, 3.74], [6.95, 3.4, 1.35], [1.14, 5.05, 9.71], [0.63, 9.48, 0.35], [6.79, 0.27, 5.42], [11.16, 1.1, 8.52], [3.87, 1.19, 8.34], [2.93, 8.32, 10.45], [5.69, 4.21, 8.66], [1.96, 11.08, 6.89], [3.48, 8.75, 7.56], [0.81, 10.4, 3.01], [2.86, 4.02, 5.53], [5.51, 9.85, 3.1], [2.02, 2.28, 10.07], [5.52, 1.88, 10.52], [3.86, 4.57, 10.84], [6.56, 8.35, 8.31], [7.93, 9.37, 4.29], [7.28, 4.51, 5.18], [1.43, 3.76, 1.03], [5.19, 9.2, 5.96], [5.24, 9.71, 0.21], [0.57, 6.22, 0.72], [7.95, 5.05, 7.81], [5.19, 2.66, 6.27], [6.07, 0.8, 1.63], [0.56, 4.38, 3.72], [6.11, 10.81, 8.78], [4.72, 7.11, 1.12], [11.02, 1.88, 2.21], [3.08, 5.43, 2.46], [11.23, 2.13, 4.97], [1.26, 2.44, 7.02], [11.22, 8.49, 5.61], [10.86, 3.1, 10.57], [1.83, 10.73, 9.48], [4.72, 5.95, 6.58], [8.36, 1.24, 0.23]], "Ta": [[3.31, 10.05, 6.07], [0.92, 3.94, 5.53], [9.52, 1.64, 10.05], [1.29, 5.34, 2.22], [0.72, 1.99, 0.62], [4.22, 4.17, 6.82], [7.81, 9.89, 8.5], [0.64, 8.7, 3.86], [8.15, 5.1, 0.69], [7.04, 3.74, 3.38], [6.12, 8.59, 4.38], [10.47, 2.09, 6.99], [5.05, 7.67, 7.5], [8.05, 5.87, 6.14], [8.49, 8.27, 2.29], [1.91, 1.0, 8.4]]}}, "density": {"method": "The volume that VASP's r²SCAN+rVV10 gave after the learned potential's quench.", "known_error": "It was 4% from the measured density (root mean square) in 45 oxide glasses and dense films.", "g_per_cm3": 6.02}, "thermal_conductivity": {"method": "Calculated by the harmonic theory of Allen and Feldman, in r²SCAN+rVV10 without spin, by our plane-wave PAW DFT code. That relaxed the cell's atoms again at its volume, to 0.003 eV/Å, and found its force constants by perturbation theory, at 500 eV and Γ. They were interpolated to 4×4×4 wavevectors, with the long-ranged forces of the Born charges. A mode's diffusivity sums its couplings to the others by the heat flux, and we gave that sum's delta function a Gaussian's standard deviation of 1.1 meV, which is four spacings of the lower half of the modes. The modes have Bose–Einstein statistics, and the structure is frozen at every temperature. Anharmonicity, the long free paths of sound waves, any electrons' heat and a film's interfaces are left out.", "known_error": "It usually reads low, and it failed its check on films. For about 55 bulk oxide glasses at room temperature, it gave a median 0.8 of the measured value, and 0.65 to 1.1 for eight in ten. About a quarter of those were measured as diffusivities, which we multiplied by our own heat capacities. For 19 oxide and nitride films the median was 0.8 too, but that range was 0.5 to 1.6, and it predicted the changes between one laboratory's films no better than assuming none. In–Zn and In–Ga–Zn oxides read 0.45 to 0.75, and no oxide of Hf or Zr could be checked. Other temperatures are nearly unchecked, and the cold values can be much lower still, as Si₃N₄'s was at 100 K.", "at_300_k_w_per_m_k": 0.638, "along_x_y_and_z_at_300_k_w_per_m_k": [0.668, 0.659, 0.587], "by_temperature_w_per_m_k": {"100 K": 0.36, "150 K": 0.47, "200 K": 0.544, "250 K": 0.597, "300 K": 0.638, "400 K": 0.693, "500 K": 0.726, "600 K": 0.746}}, "dielectric_response": {"method": "Perturbation theory in r²SCAN+rVV10 by our DFT code, on a shifted 2×2×2 mesh, with the ions' part from the harmonic modes at Γ. One soft mode can dominate that part in a cell.", "known_error": "These weren't themselves checked against measurements. In 356 oxide cells both constants were a median 2% above those of a method in VASP, whose static constant erred by about 25% against measured oxides. That one was 1.6 to 1.8 times too high for five of nine films with much La or Zr, and only 0.4 to 0.6 of the four highest measured constants, those of Nb₂O₅, SrTa₂O₆, LaLuO₃ and a bismuth borate.", "electronic_dielectric_constant": 3.64, "static_dielectric_constant": 12.8, "mean_born_charges_e": {"Ge": 3.83, "O": -2.15, "Ta": 5.83}}, "run_times": ["r²SCAN+rVV10 relaxation, perturbation theory with a field and Allen–Feldman sums in our DFT code (104 atoms): 611 s on 16 vCPUs (AMD EPYC)."]}